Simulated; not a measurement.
{"formula": "Fe8Ge2B3", "space_group": "Pmmn", "property": "Bader charges", "method": {"name": "r²SCAN, with Bader's analysis of the density", "program": "our DFT code", "known_error": "In our tests on over 100 crystals, our DFT code's and VASP's mean charges of an element differed by 0.01 e in the median, and by about 0.3 e at most, in perchlorates, where our DFT code's match a calculation with all the electrons."}, "notes": ["Sites are numbered by element in the order of the structure's list, and are given only where an element's atoms differ by 0.05 e or more.", "A Bader charge is not an oxidation state: in a salt it's usually smaller, and in an alloy it also counts how the atoms share the space.", "Our own script averages the atoms' charges, and gives any maximum of the density on a bond between two like atoms of a non-metal or metalloid to those atoms.", "Electrons between the atoms, as in an electride, count as an atom's unless the density has a maximum there.", "The remaining notes are on the crystal's structure and ground state.", "r²SCAN puts the magnetic metals Cr, Fe and Co too low in energy beside many of their compounds, so one that has been made can seem unstable, most of all where that element is among its competing phases.", "r²SCAN can give a metal moments that are too large, or that the real one lacks, and can choose the wrong order."], "values": {"mean_charges_e": {"Fe": 0.35, "Ge": -0.44, "B": -0.63}, "charges_of_unlike_sites_e": {"Fe1": 0.33, "Fe2": 0.23, "Fe3": 0.4, "Fe4": 0.43, "Fe5": 0.27, "B1": -0.74, "B2": -0.57}, "mean_basin_volumes_Å3": {"Fe": 10.2, "Ge": 15.1, "B": 7.7}}, "structure": {"origin_choice": 2, "cell": {"a": 2.932, "b": 14.853, "c": 6.199}, "sites": [["Fe", "2a", 0.25, 0.25, 0.0797], ["Fe", "2b", 0.25, 0.75, 0.2892], ["Fe", "4e", 0.25, 0.0321, 0.2133], ["Fe", "4e", 0.25, 0.1106, 0.6349], ["Fe", "4e", 0.25, 0.6636, 0.6585], ["Ge", "4e", 0.25, 0.6197, 0.0387], ["B", "2a", 0.25, 0.25, 0.4706], ["B", "4e", 0.25, 0.5304, 0.5356]], "relaxed_in": "r²SCAN", "starting_structure": "a guess, made by putting other elements into another crystal's structure, and relaxing or resizing it with learned potentials"}, "ground_state": {"method": "r²SCAN", "program": "our DFT code", "energy_above_hull_meV_per_atom": 35, "magnetic_order": "ferromagnetic"}, "run_times": {"this_property": ["Our DFT code, r²SCAN single point with Bader charges (26 atoms, 360 k-points, spin-polarised): 2.6 min on 16 vCPUs (AMD EPYC)."]}}